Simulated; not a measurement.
{"series": "Defects on Mg's site in MgO, at a charge of +2, as scatterers of heat", "what_changes": "the guest", "about": "These values are gathered from the members' own records, and the series may have further members that aren't given here. A pair of members is compared in the methods that have both. The methods disagree on it if two put it in opposite orders, each by more than any stated margin, and it's otherwise too close to tell if one is within that margin. Signs are counted likewise. A percentage is null where the mean size is within the margin. Agreement between methods doesn't show that they're right.", "quantities": [{"quantity": "the thermal resistivity that 1e20 defects per cm³ add at 300 K, in m K/kW", "methods_and_checks": ["Each value is from VASP's force constants in that method, our T-matrix for one defect, and phono3py's Boltzmann equation, with our own sum over the three lowest branches. HSE06 and PBEsol take part of their force constants from r²SCAN, so the three aren't independent. Scattering by free carriers is left out, and for dopants that give them the measured added resistivity is typically four times r²SCAN's. For other impurities r²SCAN's is typically off by a factor of 1.6, either way. Both missed our pass mark of 1.5. Defects nearly always lower the conductivity, so the tally of signs says little here."], "members": [{"member": "C", "note": "In r²SCAN the guest has moved 0.9 Å off the site of the Mg that it replaces, so it isn't a plain substitution.", "r²SCAN": 10.5, "HSE06": 10.6, "PBEsol": 11.3}, {"member": "Ti", "r²SCAN": 4.45, "HSE06": 4.75, "PBEsol": 5.33}, {"member": "Mn", "r²SCAN": 4.4, "HSE06": 4.29, "PBEsol": 4.83}, {"member": "Ni", "r²SCAN": 4.68, "HSE06": 4.49, "PBEsol": 5.05}, {"member": "Ge", "r²SCAN": 5.71, "HSE06": 5.63, "PBEsol": 6.05}, {"member": "Zr", "r²SCAN": 7.66, "HSE06": 7.66, "PBEsol": 8.16}, {"member": "Pd", "r²SCAN": 7.17, "HSE06": 6.93, "PBEsol": 7.73}, {"member": "Sn", "r²SCAN": 8.18, "HSE06": 8.36, "PBEsol": 8.68}, {"member": "Ce", "r²SCAN": 11.8, "HSE06": 11.6, "PBEsol": 11.9}, {"member": "Hf", "r²SCAN": 10.4, "HSE06": 10.7, "PBEsol": 10.9}, {"member": "Re", "r²SCAN": 10.2, "HSE06": 10.4, "PBEsol": 10.6}, {"member": "Pt", "r²SCAN": 10.3, "HSE06": 10.4, "PBEsol": 10.7}, {"member": "Pb", "r²SCAN": 11.6, "HSE06": 11.8, "PBEsol": 11.9}], "agreement": {"all methods": {"on_each_member's_sign": {"agree": 13, "disagree": 0}, "on_each_pair's_order": {"agree": 74, "disagree": 3, "too_close_to_tell": 1}}, "HSE06 against r²SCAN": {"on_each_member's_sign": {"agree": 13, "disagree": 0}, "on_each_pair's_order": {"agree": 74, "disagree": 3, "too_close_to_tell": 1}, "mean_difference": 0.0431, "mean_absolute_difference_as_percent_of_the_mean_size": 2.1, "mean_absolute_difference_in_changes_between_members_as_percent_of_their_mean_size": 7.0}, "PBEsol against r²SCAN": {"on_each_member's_sign": {"agree": 13, "disagree": 0}, "on_each_pair's_order": {"agree": 76, "disagree": 1, "too_close_to_tell": 1}, "mean_difference": 0.468, "mean_absolute_difference_as_percent_of_the_mean_size": 5.7, "mean_absolute_difference_in_changes_between_members_as_percent_of_their_mean_size": 6.9}}}, {"quantity": "the fall in the conductivity, as a mean over directions, at 300 K with 1e20 defects per cm³, in per cent", "methods_and_checks": ["Each value is from VASP's force constants in that method, our T-matrix for one defect, and phono3py's Boltzmann equation, with our own sum over the three lowest branches. HSE06 and PBEsol take part of their force constants from r²SCAN, so the three aren't independent. Scattering by free carriers is left out, and for dopants that give them the measured added resistivity is typically four times r²SCAN's. For other impurities r²SCAN's is typically off by a factor of 1.6, either way. Both missed our pass mark of 1.5. Defects nearly always lower the conductivity, so the tally of signs says little here."], "members": [{"member": "C", "note": "In r²SCAN the guest has moved 0.9 Å off the site of the Mg that it replaces, so it isn't a plain substitution.", "r²SCAN": 34.6, "HSE06": 35.1, "PBEsol": 36.4}, {"member": "Ti", "r²SCAN": 18.3, "HSE06": 19.6, "PBEsol": 21.2}, {"member": "Mn", "r²SCAN": 18.1, "HSE06": 18.0, "PBEsol": 19.6}, {"member": "Ni", "r²SCAN": 19.1, "HSE06": 18.7, "PBEsol": 20.3}, {"member": "Ge", "r²SCAN": 22.3, "HSE06": 22.4, "PBEsol": 23.4}, {"member": "Zr", "r²SCAN": 27.8, "HSE06": 28.2, "PBEsol": 29.2}, {"member": "Pd", "r²SCAN": 26.5, "HSE06": 26.2, "PBEsol": 28.1}, {"member": "Sn", "r²SCAN": 29.2, "HSE06": 30.0, "PBEsol": 30.5}, {"member": "Ce", "r²SCAN": 37.3, "HSE06": 37.2, "PBEsol": 37.6}, {"member": "Hf", "r²SCAN": 34.3, "HSE06": 35.4, "PBEsol": 35.5}, {"member": "Re", "r²SCAN": 33.8, "HSE06": 34.7, "PBEsol": 34.9}, {"member": "Pt", "r²SCAN": 34.2, "HSE06": 34.8, "PBEsol": 35.1}, {"member": "Pb", "r²SCAN": 36.9, "HSE06": 37.7, "PBEsol": 37.5}], "agreement": {"margin": 1.0, "all methods": {"on_each_member's_sign": {"agree": 13, "disagree": 0}, "on_each_pair's_order": {"agree": 68, "disagree": 0, "too_close_to_tell": 10}}, "HSE06 against r²SCAN": {"on_each_member's_sign": {"agree": 13, "disagree": 0}, "on_each_pair's_order": {"agree": 68, "disagree": 0, "too_close_to_tell": 10}, "mean_difference": 0.431, "mean_absolute_difference_as_percent_of_the_mean_size": 2.0, "mean_absolute_difference_in_changes_between_members_as_percent_of_their_mean_size": 7.8}, "PBEsol against r²SCAN": {"on_each_member's_sign": {"agree": 13, "disagree": 0}, "on_each_pair's_order": {"agree": 68, "disagree": 0, "too_close_to_tell": 10}, "mean_difference": 1.3, "mean_absolute_difference_as_percent_of_the_mean_size": 4.5, "mean_absolute_difference_in_changes_between_members_as_percent_of_their_mean_size": 8.0}}}, {"quantity": "the guest's mean stiffness against being moved alone, as a change in per cent from that of the atom that it replaces", "methods_and_checks": ["Each value is from VASP's force constants in that method, our T-matrix for one defect, and phono3py's Boltzmann equation, with our own sum over the three lowest branches. HSE06 and PBEsol take part of their force constants from r²SCAN, so the three aren't independent. Scattering by free carriers is left out, and for dopants that give them the measured added resistivity is typically four times r²SCAN's. For other impurities r²SCAN's is typically off by a factor of 1.6, either way. Both missed our pass mark of 1.5."], "members": [{"member": "C", "note": "In r²SCAN the guest has moved 0.9 Å off the site of the Mg that it replaces, so it isn't a plain substitution.", "r²SCAN": 324.0, "HSE06": 360.0, "PBEsol": 328.0}, {"member": "Ti", "r²SCAN": 88.0, "HSE06": 89.0, "PBEsol": 84.0}, {"member": "Mn", "r²SCAN": 133.0, "HSE06": 135.0, "PBEsol": 119.0}, {"member": "Ni", "r²SCAN": 139.0, "HSE06": 165.0, "PBEsol": 144.0}, {"member": "Ge", "r²SCAN": 123.0, "HSE06": 124.0, "PBEsol": 117.0}, {"member": "Zr", "r²SCAN": 128.0, "HSE06": 132.0, "PBEsol": 127.0}, {"member": "Pd", "r²SCAN": 214.0, "HSE06": 235.0, "PBEsol": 220.0}, {"member": "Sn", "r²SCAN": 161.0, "HSE06": 159.0, "PBEsol": 150.0}, {"member": "Ce", "r²SCAN": 129.0, "HSE06": 133.0, "PBEsol": 131.0}, {"member": "Hf", "r²SCAN": 137.0, "HSE06": 140.0, "PBEsol": 137.0}, {"member": "Re", "r²SCAN": 197.0, "HSE06": 206.0, "PBEsol": 199.0}, {"member": "Pt", "r²SCAN": 256.0, "HSE06": 281.0, "PBEsol": 267.0}, {"member": "Pb", "r²SCAN": 135.0, "HSE06": 142.0, "PBEsol": 132.0}], "agreement": {"margin": 2.0, "all methods": {"on_each_member's_sign": {"agree": 13, "disagree": 0}, "on_each_pair's_order": {"agree": 69, "disagree": 3, "too_close_to_tell": 6}}, "HSE06 against r²SCAN": {"on_each_member's_sign": {"agree": 13, "disagree": 0}, "on_each_pair's_order": {"agree": 72, "disagree": 1, "too_close_to_tell": 5}, "mean_difference": 10.5, "mean_absolute_difference_as_percent_of_the_mean_size": 6.5, "mean_absolute_difference_in_changes_between_members_as_percent_of_their_mean_size": 19.4}, "PBEsol against r²SCAN": {"on_each_member's_sign": {"agree": 13, "disagree": 0}, "on_each_pair's_order": {"agree": 70, "disagree": 2, "too_close_to_tell": 6}, "mean_difference": -0.692, "mean_absolute_difference_as_percent_of_the_mean_size": 3.2, "mean_absolute_difference_in_changes_between_members_as_percent_of_their_mean_size": 11.8}}}]}